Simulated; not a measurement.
{"formula": "BaZnP2", "space_group": "I4/mmm", "property": "orbital make-up of the electronic states", "method": {"name": "r²SCAN, with Löwdin's projections of the states", "program": "our DFT code", "known_error": "In our tests on 61 crystals, our DFT code and VASP agreed within 0.05 eV on a centre and 1 point on a share nine times in ten, but another choice of orbitals often changes a share by 10 to 60% of itself, and typically moves a centre by 0.1 eV, or by 0.3 for an early metal's d and 0.7 for a metal's p."}, "notes": ["Our DFT code projects the states on free atoms' orbitals, made orthogonal by Löwdin's method, and our own script averages over energy, so counts and shares are approximate.", "A shell's centre is the mean energy of the middle 80% of its filled states, over all its element's atoms, and its marks are the means around their 10% and 90% points. Its count includes its share of the bonds, so a formally empty shell has one too.", "In our tests against measurement (in arXiv:1505.05245 and arXiv:2007.11150), r²SCAN put the d states of Zn and Cd 1.6 to 3.2 eV too high.", "Energies are from the Fermi level, and states are counted down to −17 eV. A shell may have gaps between its marks, so its centre is a mean and needn't be a level. Weight in a distant band can pull a mark far out, and the centre too.", "Densities of states are of both spins, and are converged to about 5%, except beside narrow peaks and in dips. Those at the Fermi level are averaged over about 0.1 eV, so beside a steep edge they take in its tail.", "The rest of the states lies in shells that aren't named, such as most elements' outer s, or in no orbital, as between the atoms. Most metals' empty p shells aren't projected on, so their neighbours' counts and shares take in part of that weight.", "The empty d shell of Ba is projected on for the shares, and not for the counts.", "The d shell of Ba is wide enough to take in part of the neighbours' states, so its weight at the Fermi level can be too high.", "These states are calculated without spin–orbit coupling, which would split Ba 5p."], "values": {"filled_shells": {"Ba 5p": {"electrons_per_atom": 6.0, "centre_eV": -13.15, "lower_mark_eV": -13.6, "upper_mark_eV": -11.8}, "Zn 3d": {"electrons_per_atom": 10.0, "centre_eV": -7.43, "lower_mark_eV": -7.8, "upper_mark_eV": -7.0}, "P 3p": {"electrons_per_atom": 4.3, "centre_eV": -2.4, "lower_mark_eV": -6.1, "upper_mark_eV": -0.7}}, "states_at_the_fermi_level_per_eV_per_atom": 0.15, "mean_states_per_eV_per_atom_in_ranges_from_the_fermi_level": {"−1.5 to 0 eV": 0.54, "−0.3 to 0 eV": 0.31, "0 to 0.3 eV": 0.061, "0 to 1.5 eV": 0.1}, "shares_at_the_fermi_level_percent": {"P 3p": 66, "Ba 5d": 28, "the rest": 6}, "states_at_the_fermi_level_per_eV_per_atom_of_its_element": {"Ba 5d": 0.17, "Zn 3d": 0.001, "P 3p": 0.2}}, "structure": {"cell": {"a": 3.963, "c": 23.203}, "sites": [["Ba", "4e", 0, 0, 0.1113], ["Zn", "4d", 0, 0.5, 0.25], ["P", "4c", 0, 0.5, 0], ["P", "4e", 0, 0, 0.3124]], "relaxed_in": "r²SCAN", "starting_structure": "a guess, made by putting other elements into another crystal's structure, and relaxing or resizing it with learned potentials"}, "ground_state": {"method": "r²SCAN", "program": "our DFT code", "energy_above_hull_meV_per_atom": 165, "magnetic_order": "none"}, "notes_on_the_results": {"notes": ["Within 1.5 eV of the Fermi level the density of states, per eV and atom and averaged over about 0.1 eV, is highest (0.85) at −1.25 eV. It stays above half of that from −2.93 to −0.78 eV, which reaches beyond those 1.5 eV. Within 1.5 eV of the Fermi level it is lowest (0.056) at +0.10 eV."]}, "run_times": {"this_property": ["Our DFT code, r²SCAN single point with density of states, 2 runs (8 atoms, 9×9×9 k-mesh, 17×17×17 k-mesh for the density of states): 22 to 27 s each on 16 vCPUs (AMD EPYC).", "Of these, the runs added for the analysis of the shells (methods run: r²SCAN) used 5.9 vCPU-minutes.", "Of these, the runs added for the analysis of the Fermi level (methods run: r²SCAN) used 7.2 vCPU-minutes.", "A calculation may also rest on runs that weren't added for it."]}}